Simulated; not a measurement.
{"formula": "Sc3IrGa3Si2", "space_group": "P-62m", "property": "surface energy and work function", "of": {"face": "(1 0 -1 1)", "terminations": ["half a plane of Ga, with Sc at 0.28 Å beneath it as cut", "half a plane of Ga, with Sc at 0.28 Å beneath it as cut"]}, "method": {"name": "r²SCAN on a slab", "program": "dft", "known_error": "In our r²SCAN tests, work functions were 0.2 eV too low on average and up to 0.7 (37 faces of 16 crystals), and five elements' mean surface energies within 21% of measurement; compounds' are untested."}, "notes": ["The surface stress is rough: in our test on one face of a metal, it went from 0.8 to 1.9 N/m with the mesh and the thickness.", "The cut leaves half of one plane on each side, and a face that ends in a whole plane can have very different values.", "The cut breaks 19.5 Sc–Ga (3.01 to 3.13 Å), 13.0 Sc–Si (2.83 Å), 8.7 Sc–Sc (3.43 Å), 6.5 Ir–Ga (2.59 Å), 4.3 Ga–Ga (2.80 Å) and 2.2 Ga–Si (2.54 Å) bonds per nm², for the two new faces together.", "The slab's two sides end in the same planes, but their atoms may lie differently, so its energy and stress are their means, and any pair of numbers has one for each.", "The slab is bare and stoichiometric. A learned potential (PET-OMat) chose its cut and starting positions, from which r²SCAN relaxed it, with its middle held. A reconstruction may have been missed, and no other thickness was tried.", "The values leave out spin–orbit coupling."], "values": {"mean_surface_energy_J_per_m2": 1.63, "work_function_eV": [3.5, 3.49], "mean_tensile_surface_stress_averaged_over_directions_N_per_m": 0.9, "outer_atoms_move_out_from_slab_middle_A": [{"Ga": -0.17}, {"Ga": -0.18}]}, "structure": {"cell": {"a": 6.591, "c": 4.04}, "sites": [["Sc", "3f", 0.4159, 0, 0], ["Ir", "1a", 0, 0, 0], ["Ga", "3g", 0.7548, 0, 0.5], ["Si", "2d", "1/3", "2/3", 0.5]], "relaxed_in": "r²SCAN", "starting_structure": "a calculated one from the Alexandria database", "slab": {"atoms": 72, "thickness_A": 13.2, "surface_cell": {"a": 7.73, "b": 12.11, "gamma": 80.0}}}, "ground_state": {"method": "r²SCAN", "program": "dft", "energy_above_hull_meV_per_atom": 9, "magnetic_order": "none"}, "notes_on_the_results": {"notes": ["Another cut of this face gives 1.63 J/m², as the mean of its two sides.", "Another cut of this face gives 1.63 J/m²."]}, "run_times": {"this_property": ["The learned potential PET-OMat, first guess at the structure, which DFT may not use (9 atoms): 12 s on 4 vCPUs (AMD EPYC).", "The learned potential PET-OMat, screening and relaxations of candidate slabs, 3 runs (at most 112 atoms): from 26 s (1 face) to 5.0 min (11 faces) on 16 vCPUs (AMD EPYC), summing to 6.5 min.", "r²SCAN relaxation in a fixed cell, 5 runs (cell with vacuum): from 29 s (27 atoms, 54 k-points, 5 steps) to 3.3 min (72 atoms, 18 k-points, 5 steps) on 16 vCPUs, summing to 8.6 min.", "r²SCAN single point, 7 runs: from 20 s (27 atoms, 81 k-points, cell with vacuum) to 4.1 min (72 atoms, 36 k-points, cell with vacuum) on 16 vCPUs, summing to 13 min.", "r²SCAN single point, 3 runs (9 atoms): from 61 s (1,377 k-points) to 4.2 min (1,260 k-points) on 4 vCPUs (Intel Xeon), summing to 8.1 min.", "Together these used 8.0 vCPU-hours.", "These runs were for 5 cuts of its faces together."]}}